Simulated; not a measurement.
{"title": "Ga(CH₃)₃(g) + NH₂* → NH(Ga(CH₃)₂)* + CH₄(g), at a surface Al atom on AlN(10-10)", "sort": "exchange with a surface group", "process": "epitaxy on AlN from the vapour, or its doping, pretreatment or contamination", "equation": "Ga(CH₃)₃(g) + NH₂* → NH(Ga(CH₃)₂)* + CH₄(g)", "surface": "AlN(10-10): the unreconstructed m-plane. It is clean but for the reacting site. The site is two bonded surface atoms (Al and N), of which the first bears NH₂ and the second H. The step takes place at the first of those two atoms. In the equation, * marks a group on the surface.", "molecules": ["trimethylgallium"], "series": [{"series": "exchange with a surface group, as the crystal changes (reaction: Ga(CH₃)₃(g) + NH₂* → NH(Ga(CH₃)₂)* + CH₄(g); face: (10-10); cover of the other sites: none; other atom's group: H)", "what_changes": "the crystal", "here": "AlN, at a surface Al atom"}, {"series": "exchange with a surface group, as the reaction changes (crystal: AlN; face: (10-10); cover of the other sites: none; other atom's group: H; at a surface Al atom)", "what_changes": "the reaction", "here": "Ga(CH₃)₃(g) + NH₂* → NH(Ga(CH₃)₂)* + CH₄(g)"}], "method": {"slab": "The slab has 6 atomic layers, and was built at the bulk's r²SCAN+rVV10 lattice constants. Its lowest two layers are held, as is the underside's ending of H. The top's reconstruction and cover were chosen, and weren't tested against others. For this record DFT relaxed all but the 48 held atoms of the slab's 116 (Al₄₈N₄₉H₁₉), in a periodic cell of 12.42 by 9.95 Å at 90° (1.23 nm²) that is 25 Å high.", "dft": "Plane-wave PAW DFT in our DFT code, with a cutoff of 510 eV (around which the plane waves fade out), a 2×2 mesh of k-points shifted from Γ by 0.5 and 0.5 of a step, Gaussian smearing of 0.02 eV and a dipole correction. Each gas is one molecule in a box, at the same cutoff. Structures were converged on r²SCAN+rVV10's own forces, to 0.03 eV/Å unless a doubt says otherwise, by our optimiser, in which a learned potential only chooses the next point. Each energy is then a single point with a search for lower electronic states, magnetic ones included. The values in HSE06-D3(BJ), rev-vdW-DF2, RPBE and ωB97M-V are such single points on r²SCAN+rVV10's structures, and not those methods' own minima or saddles. RPBE has no dispersion term, so can put a state that dispersion binds, as it does a large adsorbed molecule, far too high.", "search": "Paths were searched with the potential PET-MAD (PET-MAD-S 1.6, learned from r²SCAN without spin), with D3(BJ) added. From 2 choices of reacting atoms it relaxed 144 poses with the bonds half made, tried to climb from 20 of them to saddles, and drove the bonds from 10 other starts, and found 21 paths, repeats included. 2 of the lowest paths were then tried in DFT. The record gives one that runs downhill from the gas if there is one, and otherwise the lowest, preferring those without side reactions. Each saddle has a negative curvature in DFT, and was followed down on both sides. A lower path, or another reaction altogether, may exist. Any barrier between the gas and the path's start wasn't searched for in DFT.", "zero_point_terms": "They are harmonic, from the vibrations of 17 atoms at and around the reacting bonds, with all the others held. Each is for r²SCAN+rVV10's own states, and needn't suit a method whose value is between others.", "warnings": "The optimiser's points go through the program's interface for dynamics, which can warn of a trajectory's energy whenever the search jumps to an unrelated structure. A real change of electronic state at a given structure shows against its single point, and is then listed as a doubt."}, "known_errors": ["This sort of step hasn't been checked against measurements. Where 17 of our saddles' energies from the gas were set against experiments, mostly for small molecules on silicon and metals, r²SCAN+rVV10 was off by 0.38 eV on average (70% of their mean size), and too low in 16. On the same structures the error was 0.30 eV (55%) in rev-vdW-DF2, 0.28 eV (51%) in RPBE.", "In 94 random steps of this kind, a second search with two to four times the tries found a path more than 0.1 eV lower, or one with no barrier, in 6, where barriers averaged 1.0 eV. Six slower ones hadn't ended, and neither search can find a mechanism that wasn't among its routes.", "On our structures, mostly of non-metals, VASP's single points repeated 133 of r²SCAN+rVV10's barriers to 0.008 eV on average (1% of their mean size), and 159 reaction energies to 0.012 eV (1%). A finer k-mesh moved such values by under 0.01 eV on average (under 1%), and by 0.17 eV at most.", "Energies are electronic ones, extrapolated to no smearing, with no zero-point, thermal or entropy terms and no spin–orbit coupling. They hold for this slab and coverage, and the slab's size wasn't varied for this case."], "doubts": ["Some of these results are doubtful; see the notes after them."], "reacting_bonds": {"site_and_mechanism": "the two bonds swap partners", "bonds_to_form": ["Ga117–N114", "C118–H116"], "bonds_to_break": ["Ga117–C118", "N114–H116"]}, "outcome": "4 saddles were found on the path.", "values": [{"quantity": "barrier, with further reactions", "definition": "The energy of saddle 4 less that of intermediate 1. It's the path's largest rise from a minimum to a later saddle. It isn't that of the equation as written, since other bonds have changed too (in intermediate 1, N7–Ga117, N8–Ga117 and Al11–C122 formed, and Ga117–C122 parted).", "eV": {"r²SCAN+rVV10": 1.77, "HSE06-D3(BJ)": 1.85, "rev-vdW-DF2": 1.73, "RPBE": 1.92, "ωB97M-V": 1.94}, "agreement": "The slab's 4 methods with dispersion span 0.21 eV, or 12% of r²SCAN+rVV10's value.", "zero_point_term_to_add_eV": {"r²SCAN+rVV10": -0.14}}, {"quantity": "saddle's energy from the gas", "definition": "The energy of saddle 4 less that of the reactants apart. It's negative where the saddle lies below the gas's level.", "eV": {"r²SCAN+rVV10": -1.27, "HSE06-D3(BJ)": -1.45, "rev-vdW-DF2": -0.98, "RPBE": 0.26, "ωB97M-V": -1.15}, "agreement": "The slab's 4 methods with dispersion agree on the sign, and span 0.47 eV, or 37% of r²SCAN+rVV10's value. RPBE, without dispersion, has the opposite sign to r²SCAN+rVV10.", "zero_point_term_to_add_eV": {"r²SCAN+rVV10": -0.09}}, {"quantity": "reverse barrier, out of an earlier well, with further reactions", "definition": "The energy of saddle 1 less that of intermediate 1. It's the largest such rise on the way back from the path's end. Intermediate 1 comes before the step's own change is complete, and from the path's end back to it the largest rise is only 0.85 eV in r²SCAN+rVV10. It isn't that of the equation as written, since other bonds have changed too (in intermediate 1, N7–Ga117, N8–Ga117 and Al11–C122 formed, and Ga117–C122 parted).", "eV": {"r²SCAN+rVV10": 1.7, "HSE06-D3(BJ)": 1.79, "rev-vdW-DF2": 1.64, "RPBE": 1.78, "ωB97M-V": 1.7}, "agreement": "The slab's 4 methods with dispersion span 0.15 eV, or 9% of r²SCAN+rVV10's value.", "zero_point_term_to_add_eV": {"r²SCAN+rVV10": -0.02}}, {"quantity": "adsorption energy", "definition": "The energy of the path's start less that of the reactants apart. It's negative where the gas binds. The value includes a change of the surface's own, in which Al2–N114 parted. Only places near the reacting sites were searched.", "eV": {"r²SCAN+rVV10": -1.8, "HSE06-D3(BJ)": -1.99, "rev-vdW-DF2": -1.5, "RPBE": -0.29, "ωB97M-V": -1.84}, "agreement": "The slab's 4 methods with dispersion agree on the sign, and span 0.49 eV, or 27% of r²SCAN+rVV10's value. RPBE, without dispersion, has the same sign as r²SCAN+rVV10.", "zero_point_term_to_add_eV": {"r²SCAN+rVV10": 0.06}}, {"quantity": "reaction energy", "definition": "The energy of the products apart less that of the reactants apart. It's negative where the step releases energy. The surface after was relaxed from this path's end, and may not be in its lowest form.", "eV": {"r²SCAN+rVV10": -1.67, "HSE06-D3(BJ)": -1.81, "rev-vdW-DF2": -1.49, "RPBE": -0.83, "ωB97M-V": -1.67}, "agreement": "The slab's 4 methods with dispersion agree on the sign, and span 0.32 eV, or 19% of r²SCAN+rVV10's value. RPBE, without dispersion, has the same sign as r²SCAN+rVV10.", "zero_point_term_to_add_eV": {"r²SCAN+rVV10": -0.04}}, {"quantity": "reaction energy before anything leaves", "definition": "The energy of the path's end less that of the reactants apart.", "eV": {"r²SCAN+rVV10": -1.34, "HSE06-D3(BJ)": -1.53, "rev-vdW-DF2": -1.03, "RPBE": 0.21, "ωB97M-V": -1.34}, "agreement": "The slab's 4 methods with dispersion agree on the sign, and span 0.50 eV, or 37% of r²SCAN+rVV10's value. RPBE, without dispersion, has the opposite sign to r²SCAN+rVV10.", "zero_point_term_to_add_eV": {"r²SCAN+rVV10": -0.01}}, {"quantity": "desorption energy of what leaves", "definition": "The energy of the products apart less that of the path's end. It includes the surface's relaxation afterwards, and no barrier to it was searched for.", "eV": {"r²SCAN+rVV10": -0.33, "HSE06-D3(BJ)": -0.28, "rev-vdW-DF2": -0.46, "RPBE": -1.04, "ωB97M-V": -0.33}, "agreement": "The slab's 4 methods with dispersion agree on the sign, and span 0.18 eV, or 55% of r²SCAN+rVV10's value. RPBE, without dispersion, has the same sign as r²SCAN+rVV10.", "zero_point_term_to_add_eV": {"r²SCAN+rVV10": -0.03}}], "rate_constants": {"about": "log₁₀ of rates in s⁻¹ over one saddle at one site, by harmonic transition-state theory. Each takes its method's energies, and r²SCAN+rVV10's quantum vibrations of the atoms that the zero-point terms cover, with those under 50 cm⁻¹ raised to that. The spread is that of the methods with dispersion. It isn't the whole error, since tunnelling, other paths, anharmonic motion and the other atoms' entropy are left out. None is given where a barrier is too low for the theory, or from a molecule that the method binds by under 3kT. They haven't been checked against measurements, and aren't rates of growth or etching.", "tables": [{"of": "From the gas over saddle 4. It's for a free site and an ideal gas at 1 Torr, and holds while adsorbed molecules mostly desorb again. None is given where they would mostly fill the site.", "rates": [{"celsius": 1100, "log10_per_second": {"r²SCAN+rVV10": 4.1, "HSE06-D3(BJ)": null, "rev-vdW-DF2": 3.0, "RPBE": -1.5, "ωB97M-V": 3.6}}, {"celsius": 1350, "log10_per_second": {"r²SCAN+rVV10": 3.5, "HSE06-D3(BJ)": 4.0, "rev-vdW-DF2": 2.6, "RPBE": -1.3, "ωB97M-V": 3.1}, "spread_in_decades": 1.4}, {"celsius": 1600, "log10_per_second": {"r²SCAN+rVV10": 3.0, "HSE06-D3(BJ)": 3.5, "rev-vdW-DF2": 2.3, "RPBE": -1.1, "ωB97M-V": 2.7}, "spread_in_decades": 1.2}]}]}, "states": {"about": "All of these are r²SCAN+rVV10's, unless a key names another method. An atom's number is its place in the cell, and a bonded neighbour is any atom within about 1.3 times the sum of the covalent radii, which at a saddle can be a mere contact. Energies count from the surface before the step, with any arriving gas far away. An imaginary wavenumber is from DFT's curvature along a direction that the optimiser's model gave, so its size is a lower limit. Stiff vibrations are the harmonic ones above 1300 cm⁻¹, of the atoms around the reacting bonds alone. A slab's gap and edges are those of the whole thin slab at its k-points, surface states and underside included, so they aren't the material's own. Those points omit Γ, so they can overstate even the slab's gap, and serve only to compare states. Where a molecule has no bound empty level, its LUMO is a state of its box. The dipole is the whole cell's, and is positive where its positive end is on top.", "in_order": [{"state": "the surface before the step", "is": "a minimum", "lengths_Å": {"N114–H116": 1.02}, "stiff_vibrations_per_cm": [1575, 3435, 3531], "bonded_neighbours_Å": {"N114": "H115 1.02, H116 1.02, Al2 1.99, Al3 2.08", "H116": "N114 1.02"}, "bader_charges_e": {"N114": -1.58, "H116": 0.39}, "gap_eV": {"r²SCAN+rVV10": 3.1, "HSE06-D3(BJ)": 3.82}, "band_edges_from_the_vacuum_eV": {"r²SCAN+rVV10": {"highest_filled": -5.11, "lowest_empty": -2.01}, "HSE06-D3(BJ)": {"highest_filled": -5.59, "lowest_empty": -1.77}}, "dipole_e_Å": 1.31}, {"state": "the arriving gas", "is": "a molecule of GaC₃H₉", "lengths_Å": {"Ga117–C118": 1.96}, "bonded_neighbours_Å": {"Ga117": "C122 1.96, C118 1.96, C126 1.96", "C118": "H120 1.09, H121 1.09, H119 1.09, Ga117 1.96"}, "bader_charges_e": {"Ga117": 1.31, "C118": -0.41}, "homo_lumo_gap_eV": {"r²SCAN+rVV10": 5.45, "HSE06-D3(BJ)": 6.18}}, {"state": "the path's start", "is": "a minimum", "energy_eV": -1.8, "lengths_Å": {"Ga117–N114": 3.25, "C118–H116": 4.21, "Ga117–C118": 2.0, "N114–H116": 1.02}, "bonded_neighbours_Å": {"N114": "H115 1.02, H116 1.02, Al3 2.00, Al4 2.06", "H116": "N114 1.02", "Ga117": "N7 1.97, C126 1.98, C118 2.00, C122 2.24", "C118": "H120 1.09, H121 1.09, H119 1.10, Ga117 2.00"}, "bader_charges_e": {"N114": -1.59, "H116": 0.39, "Ga117": 1.41, "C118": -0.39, "sum over the atoms from the gas": -0.24}, "gap_eV": {"r²SCAN+rVV10": 2.67, "HSE06-D3(BJ)": 3.45}, "dipole_e_Å": 1.22, "other_bonds_since_the_reactants": "Al4–N114, N7–Ga117 and Al11–C122 formed, and Al2–N114 parted"}, {"state": "saddle 1", "is": "a saddle", "energy_eV": -1.35, "lengths_Å": {"Ga117–N114": 3.35, "C118–H116": 3.98, "Ga117–C118": 2.22, "N114–H116": 1.02}, "angles_deg": {"C118–Ga117–N114": 81, "H116–N114–Ga117": 131, "Ga117–C118–H116": 77, "N114–H116–C118": 69}, "imaginary_wavenumber_per_cm": 106, "bonded_neighbours_Å": {"N114": "H115 1.01, H116 1.02, Al3 2.02, Al4 2.02", "H116": "N114 1.02", "Ga117": "C126 1.98, C122 2.03, C118 2.22, N7 1.99", "C118": "H119 1.10, H120 1.10, H121 1.13, Ga117 2.22, Al2 2.38"}, "bader_charges_e": {"N114": -1.6, "H116": 0.38, "Ga117": 1.41, "C118": -0.55}, "gap_eV": {"r²SCAN+rVV10": 3.12, "HSE06-D3(BJ)": 3.87}, "dipole_e_Å": 1.24, "other_bonds_since_the_reactants": "Al2–C118, Al2–H121, Al4–N114 and N7–Ga117 formed, and Al2–N114 parted"}, {"state": "intermediate 1", "is": "a minimum", "energy_eV": -3.04, "lengths_Å": {"Ga117–N114": 2.08, "C118–H116": 4.87, "Ga117–C118": 5.21, "N114–H116": 1.02}, "bonded_neighbours_Å": {"N114": "H115 1.02, H116 1.02, Al4 1.92, Ga117 2.08", "H116": "N114 1.02", "Ga117": "C126 1.94, N8 2.01, N7 2.07, N114 2.08", "C118": "H121 1.09, H120 1.10, H119 1.10, Al2 1.96"}, "bader_charges_e": {"N114": -1.48, "H116": 0.4, "Ga117": 1.5, "C118": -0.73}, "gap_eV": {"r²SCAN+rVV10": 2.97, "HSE06-D3(BJ)": 3.7}, "dipole_e_Å": 1.14, "other_bonds_since_the_reactants": "Al2–C118, Al4–N114, N7–Ga117, N8–Ga117 and Al11–C122 formed, and Al2–N114, Al3–N114 and Ga117–C122 parted"}, {"state": "saddle 2", "is": "a saddle", "energy_eV": -2.15, "lengths_Å": {"Ga117–N114": 1.97, "C118–H116": 3.69, "Ga117–C118": 5.11, "N114–H116": 1.02}, "angles_deg": {"C118–Ga117–N114": 62, "H116–N114–Ga117": 117, "Ga117–C118–H116": 29, "N114–H116–C118": 141}, "imaginary_wavenumber_per_cm": 372, "bonded_neighbours_Å": {"N114": "H115 1.02, H116 1.02, Ga117 1.97, Al3 2.40, Al4 2.42", "H116": "N114 1.02", "Ga117": "C126 1.94, N114 1.97, N7 2.04, N8 2.06", "C118": "H121 1.09, H120 1.10, H119 1.10, Al2 1.97"}, "bader_charges_e": {"N114": -1.46, "H116": 0.38, "Ga117": 1.53, "C118": -0.72}, "gap_eV": {"r²SCAN+rVV10": 2.87, "HSE06-D3(BJ)": 3.6}, "dipole_e_Å": 1.15, "other_bonds_since_the_reactants": "Al2–C118, Al4–N114, N7–Ga117, N8–Ga117 and Al11–C122 formed, and Al2–N114 and Ga117–C122 parted"}, {"state": "intermediate 2", "is": "a minimum", "energy_eV": -3.01, "lengths_Å": {"Ga117–N114": 2.06, "C118–H116": 3.01, "Ga117–C118": 4.92, "N114–H116": 1.02}, "other_bonds_since_the_reactants": "Al2–C118, N7–Ga117, N8–Ga117 and Al11–C122 formed, and Al2–N114 and Ga117–C122 parted"}, {"state": "saddle 3", "is": "a saddle", "energy_eV": -2.38, "lengths_Å": {"Ga117–N114": 2.12, "C118–H116": 2.33, "Ga117–C118": 4.68, "N114–H116": 1.02}, "angles_deg": {"C118–Ga117–N114": 38, "H116–N114–Ga117": 119, "Ga117–C118–H116": 26, "N114–H116–C118": 154}, "imaginary_wavenumber_per_cm": 197, "bonded_neighbours_Å": {"N114": "H115 1.02, H116 1.02, Al3 1.95, Ga117 2.12", "H116": "N114 1.02", "Ga117": "N7 1.91, N114 2.12, C126 1.95, C122 2.17", "C118": "H121 1.09, H119 1.10, H120 1.10, Al2 1.98"}, "bader_charges_e": {"N114": -1.48, "H116": 0.4, "Ga117": 1.49, "C118": -0.71}, "gap_eV": {"r²SCAN+rVV10": 3.16, "HSE06-D3(BJ)": 3.91}, "dipole_e_Å": 1.27, "other_bonds_since_the_reactants": "Al2–C118, N7–Ga117 and Al11–C122 formed, and Al2–N114 parted"}, {"state": "intermediate 3", "is": "a minimum", "energy_eV": -2.89, "lengths_Å": {"Ga117–N114": 2.06, "C118–H116": 2.48, "Ga117–C118": 4.19, "N114–H116": 1.02}, "other_bonds_since_the_reactants": "Al2–C118 and N7–Ga117 formed, and Al2–N114 parted"}, {"state": "saddle 4", "is": "a saddle", "energy_eV": -1.27, "lengths_Å": {"Ga117–N114": 1.95, "C118–H116": 1.25, "Ga117–C118": 3.98, "N114–H116": 1.64}, "angles_deg": {"C118–Ga117–N114": 43, "H116–N114–Ga117": 108, "Ga117–C118–H116": 26, "N114–H116–C118": 166}, "imaginary_wavenumber_per_cm": 549, "bonded_neighbours_Å": {"N114": "H115 1.01, Al3 1.83, Ga117 1.95", "H116": "C118 1.25", "Ga117": "N114 1.95, N7 2.05, C126 1.98, C122 2.03", "C118": "H119 1.09, H121 1.10, H120 1.10, H116 1.25, Al2 2.14"}, "bader_charges_e": {"N114": -1.68, "H116": 0.29, "Ga117": 1.47, "C118": -0.59}, "gap_eV": {"r²SCAN+rVV10": 3.02, "HSE06-D3(BJ)": 3.78}, "dipole_e_Å": 0.97, "other_bonds_since_the_reactants": "Al2–C118 and N7–Ga117 formed, and Al2–N114 parted"}, {"state": "the path's end", "is": "a minimum", "energy_eV": -1.34, "lengths_Å": {"Ga117–N114": 1.92, "C118–H116": 1.12, "Ga117–C118": 4.16, "N114–H116": 2.21}, "bonded_neighbours_Å": {"N114": "H115 1.01, Al3 1.80, Ga117 1.92", "H116": "C118 1.12", "Ga117": "N114 1.92, N7 2.04, C126 2.00, C122 2.03", "C118": "H119 1.09, H120 1.09, H121 1.11, H116 1.12, Al2 2.28"}, "bader_charges_e": {"N114": -1.74, "H116": 0.11, "Ga117": 1.48, "C118": -0.36}, "gap_eV": {"r²SCAN+rVV10": 2.57, "HSE06-D3(BJ)": 3.34}, "dipole_e_Å": 0.97, "other_bonds_since_the_reactants": "Al2–C118 and N7–Ga117 formed, and Al2–N114 parted"}, {"state": "the surface after the step", "is": "a minimum", "lengths_Å": {"Ga117–N114": 2.02}, "bonded_neighbours_Å": {"N114": "H115 1.02, Al2 1.98, Al3 1.98, Ga117 2.02", "Ga117": "C126 1.98, C122 2.00, N114 2.02, N7 2.05"}, "bader_charges_e": {"N114": -1.83, "Ga117": 1.45}, "gap_eV": {"r²SCAN+rVV10": 3.43, "HSE06-D3(BJ)": 4.17}, "band_edges_from_the_vacuum_eV": {"r²SCAN+rVV10": {"highest_filled": -5.76, "lowest_empty": -2.33}, "HSE06-D3(BJ)": {"highest_filled": -6.27, "lowest_empty": -2.1}}, "dipole_e_Å": 0.99, "other_bonds_since_the_reactants": "N7–Ga117 formed"}, {"state": "the leaving gas", "is": "a molecule of CH₄", "lengths_Å": {"C118–H116": 1.09}, "bonded_neighbours_Å": {"H116": "C118 1.09", "C118": "H121 1.09, H120 1.09, H116 1.09, H119 1.09"}, "bader_charges_e": {"H116": -0.01, "C118": 0.02}, "homo_lumo_gap_eV": {"r²SCAN+rVV10": 9.74, "HSE06-D3(BJ)": 10.18}}]}, "structures": {"about": "Positions in Å of the reacting groups and the atoms that hold them, with the vacuum along +z. The slab is periodic in its plane, so two bonded atoms may be printed a cell apart. The minima and saddles are r²SCAN+rVV10's.", "the path's start": "Al2 4.69 2.47 13.52; Al3 7.96 2.46 13.77; Al4 10.69 2.52 13.76; N7 7.79 4.35 13.80; N8 10.85 4.31 13.70; Al11 7.73 7.53 13.78; N114 9.31 2.13 15.22; H115 9.33 2.63 16.10; H116 9.30 1.13 15.46; Ga117 7.91 5.03 15.64; C118 6.55 4.05 16.72; H119 6.40 3.03 16.35; H120 6.87 3.96 17.76; H121 5.57 4.54 16.74; C122 7.01 7.08 15.76; H123 7.42 7.04 16.77; H124 6.96 8.17 15.61; H125 5.96 6.76 15.82; C126 9.66 5.42 16.48; H127 10.39 4.62 16.37; H128 10.11 6.31 16.04; H129 9.50 5.63 17.54", "saddle 1": "Al2 4.78 2.51 13.72; Al3 7.94 2.41 13.76; Al4 10.69 2.52 13.78; N7 7.70 4.29 13.83; N8 10.83 4.33 13.76; Al11 7.76 7.61 13.50; N114 9.32 2.07 15.20; H115 9.33 2.57 16.08; H116 9.35 1.07 15.42; Ga117 6.96 4.40 15.68; C118 5.70 2.59 15.92; H119 6.37 1.75 16.14; H120 5.33 2.95 16.89; H121 4.77 2.02 15.62; C122 5.89 6.09 16.05; H123 5.58 6.05 17.10; H124 6.54 6.97 15.98; H125 4.97 6.31 15.49; C126 8.22 4.26 17.20; H127 9.25 4.48 16.89; H128 7.94 4.99 17.96; H129 8.22 3.28 17.68", "saddle 2": "Al2 4.69 2.41 13.88; Al3 7.85 2.40 13.60; Al4 10.75 2.46 13.58; N7 7.89 4.26 13.83; N8 10.75 4.29 13.80; Al11 7.71 7.59 13.89; N114 9.29 2.41 15.52; H115 10.05 1.98 16.05; H116 8.48 2.01 15.99; Ga117 9.32 4.37 15.28; C118 4.79 2.05 15.82; H119 5.55 2.69 16.30; H120 3.86 2.26 16.35; H121 5.05 1.01 16.03; C122 7.25 7.10 15.75; H123 7.91 7.49 16.53; H124 6.31 7.65 15.89; H125 7.04 6.05 15.99; C126 9.80 5.46 16.82; H127 10.70 5.02 17.24; H128 10.01 6.49 16.53; H129 9.02 5.48 17.57", "saddle 3": "Al2 4.64 2.40 13.86; Al3 7.74 2.51 13.78; Al4 10.85 2.57 13.50; N7 7.80 4.39 13.63; N8 10.85 4.33 13.70; Al11 7.72 7.49 13.74; N114 7.64 2.75 15.71; H115 8.27 2.26 16.34; H116 6.71 2.52 16.05; Ga117 8.18 4.79 15.46; C118 4.45 1.98 15.79; H119 4.64 2.81 16.48; H120 3.43 1.66 15.99; H121 5.07 1.13 16.09; C122 7.10 6.63 15.86; H123 7.56 6.85 16.83; H124 6.78 7.65 15.56; H125 6.12 6.15 16.06; C126 9.70 4.99 16.67; H127 10.39 4.15 16.59; H128 10.25 5.90 16.44; H129 9.34 5.06 17.70", "saddle 4": "Al2 4.69 2.43 13.74; Al3 7.73 2.50 13.83; Al4 10.84 2.58 13.53; N7 7.75 4.40 13.73; N8 10.86 4.33 13.72; Al11 7.76 7.56 13.52; N114 7.31 2.54 15.61; H115 7.58 1.89 16.33; H116 5.69 2.28 15.56; Ga117 7.61 4.46 15.77; C118 4.51 1.95 15.81; H119 4.80 1.78 16.85; H120 3.71 2.70 15.87; H121 4.15 0.98 15.47; C122 6.00 5.54 16.38; H123 6.23 5.97 17.35; H124 5.78 6.40 15.73; H125 5.06 4.98 16.51; C126 9.23 5.23 16.60; H127 10.15 4.75 16.26; H128 9.30 6.29 16.35; H129 9.17 5.17 17.69", "the path's end": "Al2 4.69 2.44 13.68; Al3 7.78 2.51 13.87; Al4 10.83 2.57 13.55; N7 7.75 4.41 13.70; N8 10.86 4.33 13.70; Al11 7.77 7.54 13.53; N114 7.72 2.63 15.66; H115 7.87 1.99 16.42; H116 5.52 2.38 15.70; Ga117 7.73 4.55 15.74; C118 4.51 1.92 15.89; H119 4.67 1.51 16.89; H120 3.69 2.64 15.96; H121 4.29 1.02 15.29; C122 6.05 5.46 16.42; H123 6.28 5.90 17.39; H124 5.74 6.31 15.79; H125 5.18 4.82 16.58; C126 9.25 5.73 16.30; H127 10.19 5.42 15.85; H128 9.03 6.78 16.03; H129 9.36 5.74 17.39"}, "notes_on_the_results": {"doubts": ["As relaxed, the surface differs from the surface as it was built and described: it has gained 1 Al–N bond.", "The search met a form of the surface 0.23 eV below the one that it began from, and energies count from the lower. A state that doesn't share that form may be too high by about as much.", "What leaves is still bonded at the path's end (Al2–C118), yet its leaving costs little or nothing. The surface's rearrangement afterwards probably hides that cost, so the desorption energy and the largest rise may be far too low.", "By intermediate 1, N7–Ga117, N8–Ga117 and Al11–C122 formed, and Ga117–C122 parted too. The equation doesn't show that, and the energies include it.", "The barrier counts from a well 1.25 eV below the whole adsorbed gas, in which a ligand has passed to the surface (Al2–C118 formed). It isn't that of a direct exchange."]}, "run_times": ["relaxations with the learned potential PET-MAD and D3(BJ) (116 atoms): 75 s on 8 vCPUs (Intel Xeon).", "search for the step's paths with the learned potential PET-MAD and D3(BJ) (129 atoms): 6,344 s on 16 vCPUs (Intel Xeon).", "r²SCAN+rVV10 relaxation in our DFT code, with the learned potential PET-MAD choosing the steps, 5 runs (116 to 129 atoms): 47 to 196 s each on 16 vCPUs (AMD EPYC, Intel Xeon).", "r²SCAN+rVV10 single point in our DFT code, with a search for lower electronic states, 14 runs (116 to 129 atoms): 73 to 292 s each on 16 vCPUs (AMD EPYC, AMD EPYC 9755, Intel Xeon, Intel Xeon 6975P-C).", "r²SCAN+rVV10 relaxation of a molecule in our DFT code, with the learned potential PET-MAD choosing the steps, 2 runs (5 to 13 atoms): 19 to 22 s each on 8 vCPUs (AMD EPYC).", "r²SCAN+rVV10 single point of a molecule in our DFT code, with a search for lower electronic states, 2 runs (5 to 13 atoms): 15 to 30 s each on 8 vCPUs (AMD EPYC).", "r²SCAN+rVV10 search for saddles and their ends in our DFT code, with the learned potential PET-MAD choosing the steps, 3 runs (129 atoms): 1,428 to 3,887 s each on 16 vCPUs (AMD EPYC, Intel Xeon).", "rev-vdW-DF2 single point of a molecule in our DFT code, with a search for lower electronic states, 2 runs (5 to 13 atoms): 13 to 15 s each on 8 vCPUs (AMD EPYC).", "RPBE single point of a molecule in our DFT code, with a search for lower electronic states, 2 runs (5 to 13 atoms): 7 to 14 s each on 8 vCPUs (AMD EPYC).", "HSE06-D3(BJ) single point of a molecule in our DFT code, with a search for lower electronic states, 2 runs (5 to 13 atoms): 12 to 25 s each on 8 vCPUs (AMD EPYC).", "ωB97M-V single point of a molecule in our DFT code, with a search for lower electronic states, 2 runs (5 to 13 atoms): 34 to 55 s each on 8 vCPUs (AMD EPYC).", "rev-vdW-DF2 single point in our DFT code, with a search for lower electronic states (116 atoms): 109 s on 16 vCPUs (Intel Xeon).", "RPBE single point in our DFT code, with a search for lower electronic states (116 atoms): 39 s on 16 vCPUs (AMD EPYC).", "HSE06-D3(BJ) single point in our DFT code, with a search for lower electronic states (116 atoms): 22 s on one H100.", "ωB97M-V single point in our DFT code, with a search for lower electronic states (116 atoms): 51 s on one H100.", "rev-vdW-DF2 single points on 8 structures in our DFT code, with a search for lower electronic states (129 atoms): 965 s on 16 vCPUs (Intel Xeon).", "RPBE single points on 8 structures in our DFT code, with a search for lower electronic states (129 atoms): 853 s on 16 vCPUs (Intel Xeon).", "HSE06-D3(BJ) single points on 8 structures in our DFT code, with a search for lower electronic states (129 atoms): 158 s on one H100.", "ωB97M-V single points on 8 structures in our DFT code, with a search for lower electronic states (129 atoms): 415 s on one H100.", "r²SCAN+rVV10 force constants by finite differences in our DFT code, 9 runs (116 to 129 atoms): 502 to 3,627 s each on 16 vCPUs (AMD EPYC, Intel Xeon).", "r²SCAN+rVV10 force constants by finite differences in our DFT code, 2 runs (5 to 13 atoms): 60 to 217 s each on 8 vCPUs (AMD EPYC)."]}